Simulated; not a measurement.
{"property": "how strain changes a point defect's energies", "host": "rock-salt ZrN", "formula": "ZrN", "defect": "S on a site of Zr", "symbol": "S_Zr", "method": "Plane-wave PAW DFT, in a supercell of 128 sites with 6×6×6 k-points, Methfessel–Paxton smearing of 0.2 eV and the defect's own symmetry, at 0 K and without vibrations, dispersion or spin–orbit coupling. It started on that site and was rattled and relaxed, and no other site was searched. PBEsol relaxed the atoms to 0.005 eV/Å without strain, and to 0.01 at each strain of the series. r²SCAN and RPBE each moved the atoms again, without strain. Each method has its own lattice and elastic constants, and its cutoff's middle is 510 eV in PBEsol, 570 eV in r²SCAN and 510 eV in RPBE. Each relaxed cell was searched for lower electronic states of that symmetry. A strained one starts from the unstrained structure and magnetic order, so another form may come lower under strain. Dipoles come from the stress less the perfect supercell's, averaged over the defect's own symmetry.", "known_error": "On about 4×4×4 k-points the main method (PBEsol, or RPBE in Fe, Co and Ni) missed 63 measured volumes of solutes and vacancies in elemental metals by just over 25% of their mean size on average, with every clear sign right, which narrowly fails a mark that was set beforehand. It was worst in iron and for both vacancies that were checked, whose contractions came out about twice the measured ones. No compound was checked. The series' departures from straight lines depend on the k-mesh, and are unsure.", "definitions": "Strain and stress are positive in tension. The conventional cell's a lies along x and its b in the plane of x and y, and tensors are listed as xx, yy, zz, yz, xz and xy. The elastic dipole is minus the formation energy's slope in the strain, with the atoms' chemical potentials fixed. The relaxation volume is that energy's slope in the pressure, where 1 Å³ is 6.24 meV/GPa. It's the crystal's change of volume at a fixed number of sites. An atom's listed neighbours are only its nearest, and may leave out bonds that are over about a tenth longer. Under biaxial strain the crystal is a film on the named plane with a free face, and under uniaxial stress a bar along the named direction with free sides, both by linear elasticity. Slopes are for the printed orientation under each equivalent plane or direction. The series takes at each sign the one that lowers the energy most, as if the defect could turn.", "notes": [], "host_crystal": {"space_group": "Fm-3m", "a_b_c_Å": {"PBEsol": [4.552, 4.552, 4.552], "r²SCAN": [4.586, 4.586, 4.586], "RPBE": [4.619, 4.619, 4.619]}, "volume_per_atom_Å3": {"PBEsol": 11.79, "r²SCAN": 12.06, "RPBE": 12.32}, "bulk_modulus_GPa": {"PBEsol": 269, "r²SCAN": 262, "RPBE": 237}, "elastic_constants_in_PBEsol_GPa": {"C11": 582, "C12": 112, "C44": 124}}, "structure_in_PBEsol": {"point_group_within_0.04_Å": "4mm", "in_words": "One S has 1 N at 1.70 Å, and lies 0.96 Å from a site of Zr, which in the perfect crystal has 6 neighbours at a mean 2.28 Å. The host's other largest moves are N by 0.38 Å.", "nearest_atoms_Å": ["S 0.00 0.00 0.00", "N 0.00 0.00 1.70"]}, "Bader_charges_and_volumes_in_PBEsol": "S -0.14 e and 15.1 Å³; the perfect host's N -1.87 e and 12.0 Å³; the perfect host's Zr +1.87 e and 11.6 Å³", "elastic_dipole_eV": {"PBEsol": [8.9, 8.9, 10.2, 0.0, 0.0, 0.0], "r²SCAN": [10.0, 10.0, 11.1, 0.0, 0.0, 0.0], "RPBE": [9.4, 9.4, 10.8, 0.0, 0.0, 0.0]}, "relaxation_volume_Å3": {"PBEsol": 5.6, "r²SCAN": 6.3, "RPBE": 6.7}, "slopes_of_the_formation_energy": {"meV_per_%_of_biaxial_strain": {"(0 0 1)": {"PBEsol": -139, "r²SCAN": -152, "RPBE": -140}, "(0 1 0), (1 0 0)": {"PBEsol": -157, "r²SCAN": -168, "RPBE": -161}}, "meV_per_%_of_strain_under_uniaxial_stress": {"[1 0 0], [0 1 0]": {"PBEsol": -58, "r²SCAN": -63, "RPBE": -58}, "[0 0 1]": {"PBEsol": -73, "r²SCAN": -76, "RPBE": -75}}}, "agreement_of_the_methods": "Each of the defect's volumes and slopes has 3 methods. Of the 5 that aren't close to zero, they agree on every sign, and their range is a median 8% of the largest size.", "series_in_PBEsol": {"hydrostatic_pressure": {"volume_change_%": [-1.5, 0.0, 1.5], "pressure_GPa": [4.17, 0.0, -3.89], "defect": {"change_in_formation_energy_meV": [138, 0, -143], "mean_distance_from_S_to_its_1_nearest_N_Å": [1.697, 1.699, 1.7]}}, "biaxial_strain_on_(0 0 1)_unless_another_is_named": {"strain_%": [-2.0, -1.0, 0.0, 1.0, 2.0], "stress_GPa": [-14.84, -6.95, 0.0, 6.1, 11.43], "volume_change_per_unit_strain": 1.61, "defect": {"plane": ["(0 0 1)", "(0 0 1)", null, "(0 1 0)", "(0 1 0)"], "change_in_formation_energy_meV": [205, 120, 0, -169, -357], "mean_distance_from_S_to_its_1_nearest_N_Å": [1.705, 1.701, 1.699, 1.702, 1.707]}}, "uniaxial_stress_along_[1 0 0]_unless_another_is_named": {"strain_%": [-1.0, 0.0, 1.0], "stress_GPa": [-5.77, 0.0, 5.15], "volume_change_per_unit_strain": 0.68, "defect": {"direction": ["[1 0 0]", null, "[0 0 1]"], "change_in_formation_energy_meV": [51, 0, -85], "mean_distance_from_S_to_its_1_nearest_N_Å": [1.7, 1.699, 1.703]}}}, "run_times": ["PBEsol relaxation, in the DFT code (128 atoms): 239 s on 32 vCPUs (Intel Xeon).", "PBEsol relaxation and search for lower states of the perfect supercell, in the DFT code (128 atoms): 114 s on 32 vCPUs (Intel Xeon).", "PBEsol relaxation and search for lower states, in the DFT code (128 atoms): 1,307 s on 32 vCPUs (Intel Xeon).", "PBEsol relaxations and searches for lower states under strain of the perfect supercell, in the DFT code, 5 runs (128 atoms): 236 to 870 s each on 32 vCPUs (AMD EPYC, Intel Xeon).", "PBEsol relaxations and searches for lower states under strain, in the DFT code, 3 runs (128 atoms): 989 to 2,114 s each on 32 vCPUs (AMD EPYC, Intel Xeon).", "PBEsol relaxations and searches for lower states under strain, in the DFT code, in which at least one calculation stopped for want of memory, 2 runs (128 atoms): 605 to 1,121 s each on 32 vCPUs (AMD EPYC).", "r²SCAN relaxation and search for lower states of the perfect supercell, in the DFT code (128 atoms): 167 s on 32 vCPUs (Intel Xeon).", "r²SCAN relaxation and search for lower states, in the DFT code (128 atoms): 1,602 s on 32 vCPUs (Intel Xeon).", "RPBE relaxation and search for lower states of the perfect supercell, in the DFT code (128 atoms): 165 s on 32 vCPUs (Intel Xeon).", "RPBE relaxation and search for lower states, in the DFT code (128 atoms): 1,115 s on 32 vCPUs (Intel Xeon)."]}